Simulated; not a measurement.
{"formula": "AcUS4", "space_group": "C2/c", "property": "effective masses", "method": {"name": "r²SCAN+rVV10 without spin–orbit coupling or phonons, as the bare bands' conductivity masses, averaged over each edge's carriers at 300 K", "program": "The DFT code and BoltzTraP2 26.3.1"}, "notes": ["A carrier's mass is the harmonic mean over directions.", "The distance to the next band is the least at one k-point, among the states within 0.1 eV of the edge.", "The moments are held in their order, which a real crystal may have lost at 300 K. Another order, even of nearly the same energy, can halve or double a heavy mass.", "Values are capped at 50 mₑ. A heavier mass is only rough, and the interpolation's noise can make it far too light.", "In reality an actinide's 5f bands are much changed by spin–orbit coupling and by correlation, which are left out, so the figures for any edge that is made of them are only a rough guide.", "The remaining notes are on the crystal's structure and ground state.", "A partly filled 5f shell has several states in r²SCAN, and a calculation can end in one that is up to 0.1 eV per atom above the lowest, with another gap and another ranking of the magnetic orders.", "The ground state's moments on uranium are the spins alone, without the orbital moments that spin–orbit coupling brings. The real moments on uranium, and their order, may be quite different, or they may vanish.", "r²SCAN puts the filled 5f levels of uranium too high and the empty ones too low, so the real gap may be much wider than r²SCAN's.", "With spin–orbit coupling a gap in r²SCAN+rVV10 is usually too narrow, so it needn't be nearer the real one than the gap without.", "r²SCAN+rVV10 can choose the wrong magnetic order, or give one to a crystal that really has none."], "caution": "Some of these results are doubtful; see the notes after them.", "values": {"electron_mass_mₑ": 3.8, "electron_masses_by_direction_mₑ": {"along b": 2.1, "along c": 3.2, "normal to the bc plane": "over 50"}, "electron_density_of_states_mass_mₑ": 3.8, "effective_density_of_conduction_states_at_300_K_per_cm3": 1.9e+20, "distance_to_the_next_conduction_band_of_its_spin_eV": 0.05, "hole_mass_mₑ": "over 50", "hole_masses_by_direction_mₑ": {"along c": "over 50", "along b": "over 50", "normal to the bc plane": "over 50"}, "hole_density_of_states_mass_mₑ": 25, "effective_density_of_valence_states_at_300_K_per_cm3": 3.2e+21, "distance_to_the_next_valence_band_of_its_spin_eV": 0.0}, "structure": {"cell": {"a": 14.41, "b": 6.713, "c": 6.959, "beta": 109.99}, "sites": [["Ac", "4e", 0, 0.2136, 0.25], ["U", "4c", 0.25, 0.25, 0], ["S", "8f", 0.1002, 0.432, 0.9867], ["S", "8f", 0.1555, 0.0447, 0.6467]], "relaxed_in": "r²SCAN+rVV10", "starting_structure": "a calculated one from the Alexandria database"}, "ground_state": {"method": "r²SCAN+rVV10", "program": "dft", "energy_above_hull_meV_per_atom": 122, "magnetic_order": "antiferromagnetic"}, "notes_on_the_results": {"notes": ["Electrons: 2.07 mₑ along b, 3.23 along c and 770 normal to the bc plane, with a harmonic mean of 3.77. Their density-of-states mass, with all bands and valleys, is 3.81 mₑ. At the edge's own wavevector, the next band of its spin lies 0.11 eV higher. Among the states within 0.1 eV of the edge, that vertical distance falls to about 0.05 eV.", "Holes: 55 mₑ along c, 91 along b and 1800 normal to the bc plane, with a harmonic mean of 100. Their density-of-states mass, with all bands and valleys, is 25.3 mₑ. At the edge's own wavevector, the next band of its spin lies 0.04 eV lower. Among the states within 0.1 eV of the edge, that vertical distance falls to zero.", "The gap of these bands, 1.03 eV, is well under HSE06's, 2.36, so their edges may be other states than the real ones, or have other shapes.", "The magnetic cell is twice as large as the crystal's primitive cell. That folds the bands, so the next band can be the same one, brought from another wavevector."], "on_the_method": {"known_error": "We have no test on magnets or on bands as narrow as its electrons' and holes', whose masses depend strongly on the functional, and whose real carriers often hop as small polarons."}}, "run_times": {"this_property": ["r²SCAN+rVV10 single point with band energies, 6 runs (24 atoms, 64 k-points, spin-polarised): from 3.0 min (bands at 1 k-point) to 12 min (bands at 320 k-points) on 16 vCPUs (Intel Xeon), summing to 40 min.", "BoltzTraP2, band interpolation and Boltzmann transport (24 atoms, 18 bands, 245 irreducible k-points): 5 s on 4 vCPUs (AMD EPYC).", "Together these used 11 vCPU-hours."]}}